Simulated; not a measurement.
{"formula": "URu2Si2", "space_group": "I4/mmm", "property": "relaxed structure and ground state", "method": {"name": "rev-vdW-DF2", "program": "VASP 6.6.1", "in_general": "The crystal is relaxed with density functional theory in VASP, a plane-wave PAW code, using rev-vdW-DF2, a nonlocal van der Waals functional, with spin. DFT starts from a learned potential's guess (PET-MAD or PET-OMat) where that lies near the starting structure, and from the starting structure too where the guess goes far. A few collinear magnetic orders are tried wherever a moment survives, and the relaxation keeps the starting symmetry unless such an order lowers it. All this is at 0 K, for perfectly ordered crystals, without zero-point energy, spin–orbit coupling or a Hubbard U. VASP gives the energies, forces and stresses, and our own optimiser moves the atoms and the cell, with the stress corrected for the finite cutoff.", "caveats": ["The moments on uranium are the spins alone, without the orbital moment, which opposes the spin and is usually as large or larger. The real moments on uranium, and their order, may be quite different, and in many such metals they vanish.", "Spin–orbit coupling, which is left out, splits the 5f bands of uranium, and DFT can miss strong correlation in them, so the real states at the Fermi level may be quite different.", "A partly filled f shell can have several states, which VASP didn't search, so this one may not be the lowest. We haven't tested this functional against measurements on such crystals."]}, "notes": ["The moments on uranium are the spins alone, without the orbital moment, which opposes the spin and is usually as large or larger. The real moments on uranium, and their order, may be quite different, and in many such metals they vanish.", "Uranium has no stable isotope, so this crystal is radioactive.", "A partly filled f shell can have several states, which VASP didn't search, so this one may not be the lowest. We haven't tested this functional against measurements on such crystals."], "values": {"volume_Å3_per_atom": 16.28, "density_g_per_cm3": 10.13, "formation_energy_eV_per_atom": -0.632, "band_gap_eV": 0.0, "magnetic_order": "antiferromagnetic", "net_spin_moment_μB_per_formula_unit": 0.0, "largest_atomic_spin_moment_μB": 1.77}, "structure": {"cell": {"a": 4.136, "c": 9.516}, "sites": [["U", "2a", 0, 0, 0], ["Ru", "4d", 0, 0.5, 0.25], ["Si", "4e", 0, 0, 0.3738]], "relaxed_in": "rev-vdW-DF2", "starting_structure": "a measured one from the Crystallography Open Database", "before_relaxation": {"space_group": "I4/mmm", "cell": {"a": 4.13, "c": 9.6}, "sites": [["U", "2a", 0, 0, 0], ["Ru", "4d", 0, 0.5, 0.25], ["Si", "4e", 0, 0, 0.371]]}}, "measured": ["Measured at an unlisted temperature: a = 4.130 Å and c = 9.600 Å (Burlet et al., Journal of Magnetism and Magnetic Materials 108, 202, 1992; COD 1539916). The relaxed volume is 0.6% smaller. In the measured cell, the relaxed fractional coordinates put every atom within 0.03 Å of its measured place."], "notes_on_the_results": {"notes": ["Relaxed URu₂Si₂: space group I4/mmm, 5 atoms in the primitive cell, 16.28 Å³ per atom, 10.13 g/cm³", "Neighbours: U has 8 Ru at 3.15 Å and 8 Si at 3.16 Å [2 more Si at 3.56 Å]. Ru has 4 Si at 2.38 Å, 4 Ru at 2.92 Å and 4 U at 3.15 Å. Si has 4 Ru at 2.38 Å, 1 Si at 2.40 Å and 4 U at 3.16 Å [1 more U at 3.56 Å].", "Formation energy: −0.632 eV per atom, from α-U (space group Cmcm), hcp Ru (space group P6_3/mmc) and Si (space group Fd-3m).", "Magnetism: antiferromagnetic, with no net moment. Spins are opposed in all of the U–U pairs at 4.14 Å and in half at 5.59 Å. The spins form alternating (110) layers, 2.9 Å apart. The moments within atomic spheres, whose radii are about 0.4 of each atom's shortest bond and so grow with it, are U ±1.77 μB.", "This is the lowest state found from five collinear starts. On the structure relaxed from parallel spins, rougher runs with fewer k-points give the states these energies in meV per U, by the share of U–U pairs that are opposed: this order (all at 4.14 Å and half at 5.59 Å), −15.7; parallel, 0; half at 4.14 Å and half at 5.59 Å, +6.2; none at 4.14 Å and all at 5.59 Å, +93. With each relaxed and with the full k-points, this state lies 14.1 meV per U below parallel spins. The list leaves out the state without moments, which lies at +133.", "Band gap (rev-vdW-DF2): none, so it is a metal. The density of states at the Fermi level, averaged over about 0.1 eV, is 0.96 per eV per atom. Spin–orbit coupling, which is left out, splits the 5f bands of uranium, and DFT can miss strong correlation in them, so the real states at the Fermi level may be quite different."]}, "run_times": {"this_calculation": ["VASP, rev-vdW-DF2 single point, 18 runs: from 34 s (5 atoms, 288 k-points, light settings) to 17 min (10 atoms, 300 k-points, spin-polarised) on 16 vCPUs, summing to 55 min.", "The learned potential PET-OMat, finite-difference Hessian to precondition DFT's relaxation, 3 runs: from 7 s to 10 s (both of those: 5 atoms) on 4 vCPUs (Intel Xeon), summing to 24 s.", "VASP, rev-vdW-DF2 relaxation, 3 runs (3 steps): from 82 s (5 atoms, 245 k-points) to 9.4 min (10 atoms, 128 k-points, spin-polarised) on 16 vCPUs (AMD EPYC), summing to 14 min.", "VASP, rev-vdW-DF2 single point with band energies, 3 runs (10 atoms, 300 k-points, bands at 136 k-points, spin-polarised): 9.2 to 22 min each on 16 vCPUs (AMD EPYC), summing to 49 min.", "Together these used 31 vCPU-hours."]}}